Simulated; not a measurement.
{"formula": "Tb2Cu(SO4)2(TeO3)2", "space_group": "P-1", "property": "altermagnetism and spin splitting", "method": {"name": "r²SCAN+U (U = 3 eV on Cu)", "program": "our DFT code", "known_error": "Its classing of a given order agreed with a second analysis for all 137 antiferromagnets in our tests, so it is as sure as the calculated order and structure."}, "notes": ["These values belong to the calculated collinear order, which may well not be the real one, and another order would have others.", "The class leaves out the moments of the 4f electrons that are held in the core, and so holds only while those have no order of their own.", "The values leave out spin–orbit coupling.", "The remaining notes are on the crystal's structure and ground state.", "Tb is calculated as trivalent, with its 4f electrons held in the core, so their moment and levels are left out. Its PAW file is pslibrary's, regenerated with an added f projector that was set by agreement with VASP.", "Tb's filled 4f level can really lie above the anions' bands, and narrow the gap greatly.", "VASP's runs for spin–orbit coupling didn't start from the ground state's filling of the orbitals, and with a U they may have ended in others.", "In our tests on ten oxides and oxychlorides of divalent Cu, the gap in r²SCAN with a U missed measured ones by 0.4 eV on average, and was from 1.0 too narrow to 0.4 too wide.", "The ground state's values with spin–orbit coupling are our DFT code's without it, plus the changes that VASP finds in r²SCAN+U, since our DFT code can't add it with our PAW files that hold 4f electrons in the core.", "r²SCAN+U can choose the wrong magnetic order, or give one to a crystal that really has none."], "structure": {"cell": {"a": 5.177, "b": 7.854, "c": 8.139, "alpha": 62.49, "beta": 74.06, "gamma": 85.32}, "sites": [["Tb", "2i", 0.0674, 0.2501, 0.5203], ["Cu", "1a", 0, 0, 0], ["Te", "2i", 0.4914, 0.7283, 0.153], ["S", "2i", 0.2551, 0.7464, 0.7513], ["O", "2i", 0.1392, 0.7461, 0.9364], ["O", "2i", 0.1456, 0.584, 0.7411], ["O", "2i", 0.177, 0.9206, 0.5934], ["O", "2i", 0.2521, 0.9275, 0.1568], ["O", "2i", 0.2548, 0.5599, 0.3883], ["O", "2i", 0.2723, 0.1869, 0.7565], ["O", "2i", 0.45, 0.2603, 0.2853]], "relaxed_in": "r²SCAN+U (U = 3 eV on Cu)", "starting_structure": "a measured one from the Crystallography Open Database"}, "values": {"is_altermagnet_without_4f_moments": false, "largest_spin_moment_within_a_sphere_without_4f_moments_μB": 0.72}, "ground_state": {"method": "r²SCAN+U", "program": "our DFT code", "energy_above_hull_meV_per_atom": 0, "magnetic_order_without_4f_moments": "antiferromagnetic"}, "notes_on_the_results": {"notes": ["In the calculated order, spins are opposed in all of the Cu–Cu pairs at 5.18 Å. The real crystal's pattern can be another.", "It isn't an altermagnet, since a translation takes one spin's atoms to the other's, which makes the two spins' bands the same at every k-point. None of the orders that were searched is one."]}}